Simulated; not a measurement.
{"formula": "EuSnI4", "space_group": "P2/m", "property": "magnetic ordering temperature, exchange couplings and magnons", "method": {"name": "r²SCAN+U (U = 5.4 eV on Eu) linear response, with a classical Monte Carlo", "program": "The DFT code and UppASD 6.0.2", "known_error": "It gave 0.5 to 2.9 times the measured one, and came within a quarter for none."}, "notes": ["These values belong to the calculated collinear order, which may well not be the real one, and another order would have others.", "The spins are turned slightly, with all the electrons free to relax, and the energy is mapped on E = −Σ J e·e over pairs of unit vectors, so a positive J favours parallel spins.", "The model leaves out anisotropy, which can hold a collinear order against a small gain.", "The Curie–Weiss temperature is much rougher than an ordering temperature, and can have the wrong sign where couplings compete.", "A coupling's neighbours are the number of such pairs that an atom of its first site has, on average.", "With the same couplings, quantum spins S would have mean-field and Curie–Weiss temperatures (S + 1)/S times as large as these classical ones.", "The model leaves out the spins' dipolar energy, which matters where they order at a few kelvin.", "With a U the couplings and magnons may still be too strong. Classical spins order too low, which can hide that in the temperature.", "The values leave out spin–orbit coupling.", "The remaining notes are on the crystal's structure and ground state.", "r²SCAN can make the volume of a compound of divalent Eu 5% too small.", "r²SCAN puts europium's filled 4f states too high, so the real gap may be much wider than r²SCAN's.", "With spin–orbit coupling a gap in r²SCAN+rVV10 is usually too narrow, so it needn't be nearer the real one than the gap without.", "r²SCAN+rVV10 can choose the wrong magnetic order, or give one to a crystal that really has none."], "caution": "Some of these results are doubtful; see the notes after them.", "values": {"curie_temperature_K": null, "mean_field_temperature_K": null, "curie_weiss_temperature_K": 2.2, "model_keeps_the_order": false, "magnon_bandwidth_meV": null, "mean_spins_with_what_they_induce_μB": {"Eu": 7.0}, "chief_couplings": [{"pair": "Eu–Eu", "distance_Å": 4.56, "neighbours": 2, "J_meV": 0.33}, {"pair": "Eu–Eu", "distance_Å": 9.16, "neighbours": 4, "J_meV": -0.02}]}, "structure": {"cell": {"a": 6.978, "b": 4.557, "c": 7.949, "beta": 90.3}, "sites": [["Eu", "1a", 0, 0, 0], ["Sn", "1f", 0, 0.5, 0.5], ["I", "2m", 0.26, 0, 0.337], ["I", "2n", 0.2631, 0.5, 0.8296]], "relaxed_in": "r²SCAN+rVV10", "starting_structure": "a calculated one from the Alexandria database"}, "ground_state": {"method": "r²SCAN+rVV10", "program": "dft", "energy_above_hull_meV_per_atom": 5, "magnetic_order": "ferromagnetic", "kind_of_order_is_decided_in_this_method": false}, "notes_on_the_results": {"notes": ["Europium's couplings are weak, so they can be sensitive to the PAW data, to the U, and to the orbitals on which that acts, which here are orthogonalised pseudo-atomic ones.", "In this calculation it is an insulator.", "All of one atom's couplings add up to: Eu +0.57 meV. The model fades them out between 7 and 14 Å, and each sum is of the faded ones, though the chief couplings are given whole.", "Cooled in UppASD, the model ends in a spiral or canted state, 0.07 meV per spin below this order. That gain is 21.0% of the cooled state's energy. In that state the Eu–Eu pairs at 8.33 Å that are parallel in this order have a mean cosine of −0.23, and the Eu–Eu pairs at 9.16 Å that are parallel in this order have a mean cosine of −0.97.", "In a classical Monte Carlo (UppASD) the cooled state orders at 0.78 K, against 2.8 K in mean field. Since that state isn't the collinear order that was calculated, neither of its temperatures is given as a value. In one direction its order has next to no stiffness, since its layers or chains are hardly coupled or since couplings cancel, and a lone layer or chain of such spins never quite orders. So the Monte Carlo's figure is only an estimate: the temperature at which the order spreads across the finite sample that was simulated, or across one of its layers. Whether and where the real crystal orders would depend on its anisotropy and on quantum fluctuations, which are left out.", "The response is on a k-mesh of 105 points, with a smearing of 0.05 eV.", "The remaining notes are on the crystal's structure and ground state.", "The magnetic order is undecided, since the lowest states are too close to rank with confidence."]}, "run_times": {"this_property": ["r²SCAN+U single point (6 atoms, 60 k-points, spin-polarised, light settings): 19 s on 4 vCPUs (Intel Xeon).", "r²SCAN+U single point with exchange couplings (6 atoms, 105 k-points, spin-polarised): 4.9 min on 4 vCPUs (Intel Xeon).", "UppASD, classical Heisenberg Monte Carlo temperature scan with the model's ground state (1 spin and 24 couplings per cell, supercells of some thousands of spins): 2.4 min on 2 vCPUs (AMD EPYC).", "Together these used 26 vCPU-minutes."]}}